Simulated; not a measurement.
{"formula": "Tl2ReF7", "space_group": "C2/c", "property": "magnetic ordering temperature, exchange couplings and magnons", "method": {"name": "r²SCAN fit to collinear orders' energies, with a classical Monte Carlo", "program": "The DFT code and UppASD 6.0.2", "known_error": "On insulators in our tests, it came within a quarter of the measured ordering temperature for 8 of 17, and was mostly too high."}, "notes": ["These values belong to the calculated collinear order, which may well not be the real one, and another order would have others.", "The couplings are from the energies of collinear orders, with the relaxed crystal held. 16 runs were made, in cells of up to 40 atoms. The k-meshes have 16 to 36 points.", "The model leaves out anisotropy, which can hold a collinear order against a small gain.", "The Curie–Weiss temperature is much rougher than an ordering temperature, and can have the wrong sign where couplings compete.", "A coupling's neighbours are the number of such pairs that an atom of its first site has, on average.", "With the same couplings, quantum spins S would have mean-field and Curie–Weiss temperatures (S + 1)/S times as large as these classical ones.", "The values leave out spin–orbit coupling.", "The remaining notes are on the crystal's structure and ground state.", "With spin–orbit coupling a gap in r²SCAN is usually too narrow, so it needn't be nearer the real one than the gap without.", "The magnetic orders were compared without spin–orbit coupling, which is strong on Re, and can change which is lowest.", "r²SCAN can choose the wrong magnetic order, or give one to a crystal that really has none."], "caution": "The crystal's structure or ground state is in some doubt; see the notes after the results.", "values": {"curie_temperature_K": null, "mean_field_temperature_K": null, "curie_weiss_temperature_K": 0.97, "model_keeps_the_order": false, "magnon_bandwidth_meV": null, "mean_spins_with_what_they_induce_μB": {"Re": 2.0}, "chief_couplings": [{"pair": "Re–Re", "distance_Å": 5.11, "neighbours": 2, "J_meV": 0.03}, {"pair": "Re–Re", "distance_Å": 5.73, "neighbours": 2, "J_meV": 0.08}, {"pair": "Re–Re", "distance_Å": 6.26, "neighbours": 2, "J_meV": -0.08}, {"pair": "Re–Re", "distance_Å": 7.76, "neighbours": 2, "J_meV": 0.04}, {"pair": "Re–Re", "distance_Å": 7.83, "neighbours": 4, "J_meV": -0.01}, {"pair": "Re–Re", "distance_Å": 7.88, "neighbours": 4, "J_meV": 0.04}]}, "structure": {"cell": {"a": 14.302, "b": 6.365, "c": 10.134, "beta": 134.69}, "sites": [["Tl", "8f", 0.1613, 0.1939, 0.2428], ["Re", "4e", 0, 0.711, 0.25], ["F", "4e", 0, 0.4048, 0.25], ["F", "8f", 0.079, 0.0386, 0.9097], ["F", "8f", 0.0882, 0.3006, 0.6669], ["F", "8f", 0.1628, 0.378, 0.9931]], "relaxed_in": "r²SCAN", "starting_structure": "a calculated one from the Alexandria database"}, "ground_state": {"method": "r²SCAN", "program": "dft", "energy_above_hull_meV_per_atom": 3, "magnetic_order": "ferromagnetic", "kind_of_order_is_decided_in_this_method": false}, "notes_on_the_results": {"notes": ["They are fitted to E = −Σ J e·e over pairs of unit vectors, so a positive J favours parallel spins. There are 7 couplings, out to 7.9 Å, which take in those of longer bonds. Of the couplings, 1 is too small to tell from none, and taken as none. The fit misses the energies by 0.00 meV per spin, where those energies span 0.32 meV per spin.", "All of one atom's couplings add up to: Re +0.25 meV.", "Cooled in UppASD, the model ends in a spiral with a period of about 20 Å, 0.07 meV per spin below this order. That gain is 37.3% of the cooled state's energy. In that state the Re–Re pairs at 6.26 Å that are parallel in this order have a mean cosine of −0.78, and the Re–Re pairs at 7.88 Å that are parallel in this order have a mean cosine of +0.55.", "In a classical Monte Carlo (UppASD) the cooled state orders at 0.97 K, against 1.5 K in mean field. Since that state isn't the collinear order that was calculated, neither of its temperatures is given as a value.", "The remaining notes are on the crystal's structure and ground state.", "The magnetic order is undecided, since the lowest states are too close to rank with confidence.", "The gap depends on the order: in r²SCAN and on the same k-points, another state, with opposed spins and no net moment, has a gap that is 0.08 eV wider.", "Without a U, the gap in r²SCAN of a compound with moments on an open d shell can be several times too narrow."]}, "run_times": {"this_property": ["r²SCAN single point, 2 runs (20 atoms, 36 k-points, spin-polarised): 12 to 19 s each on 4 vCPUs (Intel Xeon).", "r²SCAN single point, 14 runs (40 atoms, spin-polarised): from 10 s (18 k-points) to 29 s (16 k-points) on 16 vCPUs (Intel Xeon), summing to 3.8 min.", "UppASD, classical Heisenberg Monte Carlo temperature scan with the model's ground state (2 spins and 16 couplings per cell, supercells of some thousands of spins): 21 s on 16 vCPUs (AMD EPYC).", "Together these used 68 vCPU-minutes."]}}